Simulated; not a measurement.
{"formula": "La3Ni2Ag2Si4", "space_group": "Immm", "property": "plasma frequency and Fermi velocity", "method": {"name": "r²SCAN", "program": "The DFT code and BoltzTraP2 26.3.1", "known_error": "In our tests on 28 metals, its plasma frequencies missed the measured ones by 13% in the median and were mostly too high, most of all in the magnets Fe and FeSn, at 1.7 and 2.6 times the measured."}, "notes": ["BoltzTraP2 interpolated the bands from 1149 irreducible k-points. The sums over the Fermi surface are at 300 K, without spin–orbit coupling. The plasma frequency is Drude's, unscreened. All electrons are taken to have one mean free path λ, which isn't calculated. Correlations that make electrons heavier are left out."], "values": {"plasma_frequency_eV": 3.27, "rms_fermi_velocity_1e5_m_per_s": 3.53, "resistivity_times_mean_free_path_1e-16_ohm_m2": 17.8, "lowest_plasma_frequency_eV": 2.44, "highest_plasma_frequency_eV": 3.65, "resistivity_times_mean_free_path_along_best_axis_1e-16_ohm_m2": 13.7, "resistivity_times_mean_free_path_along_worst_axis_1e-16_ohm_m2": 37.2}, "structure": {"cell": {"a": 4.203, "b": 4.281, "c": 24.644}, "sites": [["La", "2a", 0, 0, 0], ["La", "4j", 0.5, 0, 0.3434], ["Ni", "4i", 0, 0, 0.2493], ["Ag", "4j", 0.5, 0, 0.1017], ["Si", "4i", 0, 0, 0.4516], ["Si", "4j", 0.5, 0, 0.207]], "relaxed_in": "r²SCAN", "starting_structure": "a calculated one from the Open Quantum Materials Database"}, "ground_state": {"method": "r²SCAN", "program": "dft", "energy_above_hull_meV_per_atom": 41, "magnetic_order": "none"}, "notes_on_the_results": {"notes": ["The plasma frequency is 3.65 eV along a, 3.57 along b and 2.44 along c, with a root mean square of 3.27. On their own k-mesh, these sums have 0.66 states per eV and atom at the Fermi level.", "The resistivity times λ is 13.7 × 10⁻¹⁶ Ω m² along a, 14.6 along b and 37.2 along c, with a harmonic mean of 17.8."]}, "run_times": {"this_property": ["r²SCAN single point with band energies, 7 runs (11 atoms, 200 k-points): from 9 s (bands at 75 k-points) to 29 s (bands at 1,149 k-points) on 16 vCPUs (AMD EPYC), summing to 2.2 min.", "BoltzTraP2, band interpolation and Boltzmann transport, 4 runs (11 atoms, 6 bands): from 3 s (75 irreducible k-points) to 8 s (1,149 irreducible k-points) on 4 vCPUs (AMD EPYC), summing to 18 s.", "Together these used 36 vCPU-minutes."]}}